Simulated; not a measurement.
{"formula": "Ta2VO6", "space_group": "C2/m", "property": "phonon spectrum", "method": {"name": "harmonic phonons by finite displacements in r²SCAN+U", "program": "The DFT code for the forces and phonopy 4.13 for the interpolation, with our own scripts for the force constants and sums", "known_error": "In our tests of r²SCAN on magnetic insulators, mostly with a U, the highest optical frequency at Γ, without any longitudinal shift, was typically 1% from the measured one and at worst 35% (17 crystals), and the entropy, which lacks the spins' part, up to 22% too low (4)."}, "notes": ["The force constants are from frozen waves at 6 distinct wavevectors, on a superlattice that is at least 7 Å across.", "The LO–TO splitting is from Born charges and ε∞ found by perturbation theory with PBEsol+U, on the crystal as relaxed in PBEsol+U, with a U of 2.4 eV on V, so the longitudinal modes and the highest frequency are less sure than the rest.", "The optical frequencies at Γ are without the shift of the longitudinal modes.", "On a superlattice under 10 Å across the displacements may be off by 5% or more, since it has few of the long waves on which they rest.", "The sums over the modes are given whether or not the crystal survives to each temperature, and leave out anharmonicity, thermal expansion and the spins' part.", "An instability between the calculated wavevectors could be missed, as could a weak one to a uniform strain.", "The Debye temperature is that of a Debye spectrum with the same mean frequency, and can lie far from the usual one, which rests on the sound waves.", "The dispersion's lines are in the reciprocal axes of the conventional cell, and run from Γ up to the wave that doubles the primitive cell. A point with * is interpolated, which is least sure for the lowest branches, and can make a real mode imaginary. At ζ = 0 the longitudinal modes have their shift for that direction. On a superlattice under 10 Å across, a low mode with * can be off by half or more, as one was in our test of HfVGe.", "Wavevectors q are in the reciprocal axes of the conventional cell.", "The values leave out spin–orbit coupling.", "The remaining notes are on the crystal's structure and ground state.", "In our tests on oxides, the gap in r²SCAN with a U missed measured ones by 0.5 eV on average, and was about as often too wide as too narrow.", "r²SCAN+U can choose the wrong magnetic order, or give one to a crystal that really has none."], "caution": "The crystal's structure or ground state is in some doubt; see the notes after the results.", "structure": {"cell": {"a": 9.879, "b": 3.739, "c": 6.822, "beta": 116.26}, "sites": [["Ta", "4i", 0.1814, 0, 0.6399], ["V", "2a", 0, 0, 0], ["O", "4i", 0.0158, 0, 0.7009], ["O", "4i", 0.3032, 0, 0.4352], ["O", "4i", 0.3497, 0, 0.9013]], "relaxed_in": "r²SCAN+U (U = 1 eV on V)", "starting_structure": "a calculated one from the Open Quantum Materials Database"}, "values": {"has_imaginary_modes": false, "highest_frequency_cm-1": 898, "optical_frequencies_at_gamma_cm-1": [123, 126, 137, 186, 188, 214, 214, 232, 240, 269, 273, 290, 301, 301, 404, 453, 470, 515, 605, 700, 745, 752, 805, 846], "highest_longitudinal_frequency_at_gamma_cm-1": 859, "frequencies_at_zone_boundary_cm-1": {"q = (0, 0, 1/2)": [48, 76, 84, 109, 114, 131, 150, 215, 228, 238, 242, 267, 271, 273, 282, 286, 286, 403, 462, 515, 552, 604, 725, 738, 752, 842, 864], "q = (1, 0, 1/2)": [62, 73, 102, 117, 119, 144, 163, 177, 205, 223, 232, 267, 285, 286, 289, 290, 330, 386, 473, 497, 504, 605, 742, 751, 799, 812, 852], "q = (1, 0, 0)": [68, 83, 85, 119, 127, 140, 163, 184, 200, 214, 229, 251, 261, 282, 298, 318, 320, 433, 463, 475, 504, 604, 714, 752, 779, 843, 868], "q = (1/2, 1/2, 0)": [85, 110, 123, 147, 152, 172, 177, 187, 199, 245, 246, 271, 288, 291, 299, 360, 383, 397, 418, 421, 454, 696, 735, 758, 772, 892, 894], "q = (1/2, 1/2, 1/2)": [98, 100, 134, 147, 154, 174, 180, 182, 205, 227, 244, 255, 275, 313, 323, 346, 369, 399, 419, 432, 460, 711, 733, 740, 773, 889, 896]}, "dispersion_cm-1": {"(ζ, 0, 0)": {"ζ = 0": [0, 0, 0, 123, 126, 137, 188, 188, 214, 214, 239, 269, 273, 279, 301, 301, 363, 411, 453, 470, 515, 605, 745, 752, 796, 845, 846], "ζ = 1/2*": [50, 56, 97, 121, 125, 130, 170, 192, 207, 215, 230, 261, 265, 275, 300, 307, 353, 416, 457, 470, 510, 605, 731, 752, 788, 844, 857], "ζ = 1": [68, 83, 85, 119, 127, 140, 163, 184, 200, 214, 229, 251, 261, 282, 298, 318, 320, 433, 463, 475, 504, 604, 714, 752, 779, 843, 868]}, "(0, ζ, 0)": {"ζ = 0": [0, 0, 0, 123, 126, 137, 186, 188, 214, 232, 240, 267, 269, 273, 290, 301, 328, 404, 453, 470, 515, 700, 745, 752, 805, 813, 846], "ζ = 1/2*": [97, 111, 115, 139, 153, 173, 178, 195, 202, 221, 240, 279, 286, 290, 330, 333, 390, 398, 413, 427, 455, 694, 733, 758, 775, 888, 898], "ζ = 1": [68, 83, 85, 119, 127, 140, 163, 184, 200, 214, 229, 251, 261, 282, 298, 318, 320, 433, 463, 475, 504, 604, 714, 752, 779, 843, 868]}, "(0, 0, ζ)": {"ζ = 0": [0, 0, 0, 123, 126, 137, 188, 191, 214, 214, 236, 247, 269, 273, 300, 301, 301, 410, 453, 515, 548, 605, 717, 745, 752, 846, 853], "ζ = 1/4*": [32, 45, 60, 115, 129, 131, 160, 212, 217, 228, 239, 252, 270, 271, 292, 295, 296, 406, 458, 515, 550, 605, 720, 742, 752, 843, 860], "ζ = 1/2": [48, 76, 84, 109, 114, 131, 150, 215, 228, 238, 242, 267, 271, 273, 282, 286, 286, 403, 462, 515, 552, 604, 725, 738, 752, 842, 864]}}, "density_of_states": {"bin_width_cm-1": 50, "percent_of_modes": [1, 7, 10, 13, 11, 13, 7, 6, 5, 6, 1, 0, 1, 2, 7, 5, 2, 6]}, "mean_frequency_cm-1": 370, "mean_frequency_by_element_cm-1": {"Ta": 189, "V": 203, "O": 459}, "debye_temperature_of_the_mean_frequency_K": 710, "widest_gap_cm-1": 41, "branch_groups": [{"branches": 21, "range_cm-1": [0, 563], "kinetic_energy_percent": {"O": 59, "Ta": 27, "V": 14}}, {"branches": 6, "range_cm-1": [604, 898], "kinetic_energy_percent": {"O": 95}}], "zero_point_energy_meV_per_atom": 68.8, "vibrational_free_energy_meV_per_atom": {"50 K": 69, "100 K": 67, "200 K": 58, "298 K": 40, "600 K": -47, "1000 K": -218}, "vibrational_entropy_J_per_K_mol_atoms": {"50 K": 1.3, "100 K": 5.1, "200 K": 13.2, "298 K": 20.0, "600 K": 34.8, "1000 K": 46.8}, "isochoric_heat_capacity_J_per_K_mol_atoms": {"50 K": 3.0, "100 K": 8.4, "200 K": 15.2, "298 K": 18.8, "600 K": 22.9, "1000 K": 24.1}, "isochoric_specific_heat_at_298_K_J_per_g_K": 0.332, "mean_on_site_force_constant_N_per_m": {"Ta": 633, "V": 142, "O": 252}, "rms_displacement_along_one_axis_at_298_K_Å": {"Ta": 0.06, "V": 0.079, "O": 0.086}, "rms_displacement_along_one_axis_at_0_K_Å": {"Ta": 0.027, "V": 0.044, "O": 0.057}, "rms_displacement_by_axis_at_298_K_Å": {"Ta": {"a": 0.06, "b": 0.053, "c": 0.063}, "V": {"a": 0.077, "b": 0.091, "c": 0.064}, "O": {"a": 0.082, "b": 0.09, "c": 0.084}}}, "ground_state": {"method": "r²SCAN+U", "program": "dft", "energy_above_hull_meV_per_atom": 91, "magnetic_order": "antiferromagnetic"}, "notes_on_the_results": {"notes": ["The zone's boundary is listed only where a wave doubles the cell. The softest mode there has 87% of its kinetic energy on Ta and 13% on O, and moves the atoms mostly along b.", "The forces are those of its calculated antiferromagnetic order at 0 K.", "The remaining notes are on the crystal's structure and ground state.", "The crystal lies 91 meV per atom above another structure of this formula, a measured one (COD 1001151) in space group P4_2/mnm."]}, "run_times": {"this_property": ["r²SCAN+U single point, 81 runs (spin-polarised): from 23 s (18 atoms, 120 k-points) to 2.8 min (36 atoms, 60 k-points) on 16 vCPUs, summing to 85 min.", "PBEsol+U single point (18 atoms, 48 k-points, spin-polarised): 14 s on 4 vCPUs (AMD EPYC).", "PBEsol+U single point (18 atoms, 180 k-points, spin-polarised): 10 s on 16 vCPUs (AMD EPYC).", "PBEsol+U relaxation (18 atoms, 48 k-points, spin-polarised, 6 steps): 12 s on 16 vCPUs (AMD EPYC).", "PBEsol+U single point with band energies, 2 runs (18 atoms, 180 k-points, spin-polarised): 18 s (bands at 27 k-points) and 22 s (bands at 104 k-points) on 16 vCPUs (AMD EPYC).", "PBEsol+U DFPT permittivity and Born charges with their ground state (18 atoms, 80 k-points, 160-point k-mesh for the field's response in a reduced basis, spin-polarised): 4.8 min on 16 vCPUs (AMD EPYC).", "phonopy, phonon spectrum and thermal properties from given force constants (9 atoms): 5 s on 4 vCPUs (Intel Xeon).", "phonopy, phonon density of states from given force constants (9 atoms): 3 s on 4 vCPUs (Intel Xeon).", "phonopy, phonon dispersion from given force constants (9 atoms): 2 s on 4 vCPUs (Intel Xeon).", "Together these used 24 vCPU-hours."]}}